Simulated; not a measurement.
{"formula": "Ti2Ni3Zn", "space_group": "P4/mmm", "property": "Bader charges", "method": {"name": "r²SCAN, with Bader's analysis of the density", "program": "our DFT code", "known_error": "In our tests on over 100 crystals, our DFT code's and VASP's mean charges of an element differed by 0.01 e in the median, and by about 0.3 e at most, in perchlorates, where our DFT code's match a calculation with all the electrons."}, "notes": ["Sites are numbered by element in the order of the structure's list, and are given only where an element's atoms differ by 0.05 e or more.", "A Bader charge is not an oxidation state: in a salt it's usually smaller, and in an alloy it also counts how the atoms share the space.", "Our own script averages the atoms' charges, and gives any maximum of the density on a bond between two like atoms of a non-metal or metalloid to those atoms.", "Electrons between the atoms, as in an electride, count as an atom's unless the density has a maximum there."], "caution": "The crystal's structure or ground state is in some doubt; see the notes after the results.", "values": {"mean_charges_e": {"Ti": 1.39, "Ni": -0.95, "Zn": 0.09}, "charges_of_unlike_sites_e": {"Ni1": -1.25, "Ni2": -0.8}, "mean_basin_volumes_Å3": {"Ti": 9.7, "Ni": 15.0, "Zn": 12.3}}, "structure": {"cell": {"a": 2.989, "c": 8.606}, "sites": [["Ti", "2g", 0, 0, 0.1748], ["Ni", "1c", 0.5, 0.5, 0], ["Ni", "2h", 0.5, 0.5, 0.3367], ["Zn", "1b", 0, 0, 0.5]], "relaxed_in": "r²SCAN", "starting_structure": "a calculated one from the Alexandria database"}, "ground_state": {"method": "r²SCAN", "program": "our DFT code", "energy_above_hull_meV_per_atom": 70, "magnetic_order": "antiferromagnetic", "kind_of_order_is_decided_in_this_method": false}, "notes_on_the_results": {"notes": ["The remaining notes are on the crystal's structure and ground state.", "Another structure of this formula, one from Alexandria in space group P-3m1, lies 42 meV per atom below the crystal.", "The magnetic order is undecided, since the lowest states are too close to rank with confidence. Only some starts reach its moments, and DFT often gives such a metal moments that the real one lacks, so this one's may not be real."]}, "run_times": {"this_property": ["Our DFT code, r²SCAN single point with Bader charges (12 atoms, 576 k-points, spin-polarised): 30 s on 16 vCPUs (AMD EPYC)."]}}